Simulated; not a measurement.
{"formula": "Ta3VFe2", "space_group": "P4/mmm", "property": "relaxed structure and formation energy", "method": {"name": "r²SCAN", "program": "our DFT code", "known_error": "On magnetic metals in our tests, it missed measured formation enthalpies by 0.08 eV per atom and volumes by 2% on average. Its competing phases and elements may have used any of our builds. Put on one zero, their energies agreed within 0.13 meV per atom in nine of ten, but about one magnetic run in fifty ended in another state."}, "notes": ["A learned potential took the relaxation's first steps, and DFT finished it. No distortion of lower symmetry was looked for, except any that an order of spins or orbitals brings, so the crystal may be unstable against one.", "The values with spin–orbit coupling rest on a further run, with no atom moved and the spins started along c. All the others leave it out. In our tests on six compounds, our DFT code and VASP differed by 0.01 eV per atom on average in the coupling's effect on the formation energy.", "The hull is built from a list of measured and predicted phases of these elements, in the same method. Most of those were relaxed by a learned potential and then loosely by DFT, which in a few left the potential's cell as it was.", "In our tests the cohesive energies of 22 transition metals missed by 0.4 eV per atom on average, and a compound carries its elements' errors in proportion.", "The states at the Fermi level are averaged over about 0.1 eV.", "A label such as Ta1 counts that element's sites, in the structure's order.", "The formation energy is relative to bcc Ta, bcc V and ferromagnetic bcc Fe.", "Our list of phases has no other structure of this formula, so none was compared.", "r²SCAN puts the magnetic metals Cr, Fe and Co too low in energy beside many of their compounds, so one that has been made can seem unstable, most of all where that element is among its competing phases. In our tests, the formation energies of CoSb, Co₂P, Zr₂Co, HfCo₂, FeGe, FeSi and Cr₃Si lay about 0.1 to 0.2 eV per atom above measured ones, but those of Pt's alloys with Cr or Fe (CrPt₃, FePt, FePt₃ and Fe₃Pt) lay about as far below.", "r²SCAN can give a metal moments that are too large, or that the real one lacks, and can choose the wrong order."], "values": {"formation_energy_eV_per_atom": -0.047, "energy_above_hull_meV_per_atom": 60, "cohesive_energy_eV_per_atom": 6.36, "band_gap_eV": 0.0, "states_at_fermi_level_per_eV_per_atom": 0.58, "unenhanced_sommerfeld_coefficient_mJ_per_K2_per_mol_of_atoms": 1.37, "density_g_per_cm3": 13.19, "volume_Å3_per_atom": 14.8, "magnetic_order": "antiferromagnetic", "kind_of_order_is_decided_in_this_method": true, "net_moment_μB_per_formula_unit": 0.0, "formation_energy_with_spin_orbit_eV_per_atom": -0.061, "band_gap_with_spin_orbit_eV": 0.0, "states_at_fermi_level_with_spin_orbit_per_eV_per_atom": 0.55, "dimensions_of_bonding": 3, "is_polar": false, "nearest_neighbours_Å": {"Ta–Fe": 2.64, "Ta–V": 2.72}, "neighbours": {"Ta1": "8 Fe at 2.64 Å and 6 Ta (2 at 3.05 and 4 at 3.08 Å)", "Ta2": "4 Fe at 2.68 Å, 4 V at 2.72 Å and 6 Ta (1 at 3.05, 4 at 3.08 and 1 at 3.25 Å)", "V": "8 Ta at 2.72 Å and 4 V at 3.08 Å", "Fe": "8 Ta (4 at 2.64 and 4 at 2.68 Å) and 5 Fe (1 at 2.96 and 4 at 3.08 Å)"}, "shortest_distances_of_other_pairs_Å": {"V–Fe": 3.19}, "lowest_mixture_of_other_formulas": [{"formula": "Ta2VFe3", "space_group": "P6_3/mmc", "share_of_atoms": 0.625, "formation_energy_eV_per_atom": -0.139, "structure_is_by_analogy": true}, {"formula": "Ta", "space_group": "P-42_1m", "share_of_atoms": 0.25, "formation_energy_eV_per_atom": -0.01, "lies_below_the_elements_reference": true, "structure_is_from": "the Materials Project"}, {"formula": "Ta2V3Fe", "space_group": "R-3m", "share_of_atoms": 0.125, "formation_energy_eV_per_atom": -0.148, "structure_is_by_analogy": true}], "energy_above_that_mixture_meV_per_atom": 60}, "structure": {"cell": {"a": 3.082, "c": 9.347}, "sites": [["Ta", "1a", 0, 0, 0], ["Ta", "2g", 0, 0, 0.3261], ["V", "1d", 0.5, 0.5, 0.5], ["Fe", "2h", 0.5, 0.5, 0.1586]], "relaxed_in": "r²SCAN", "before_relaxation": {"source": "a calculated one from the Alexandria database", "space_group": "P4/mmm", "cell": {"a": 3.098, "c": 9.269}, "sites": [["Ta", "1a", 0, 0, 0], ["Ta", "2g", 0, 0, 0.3286], ["V", "1d", 0.5, 0.5, 0.5], ["Fe", "2h", 0.5, 0.5, 0.1599]]}}, "run_times": {"relaxation_and_ground_state": ["The learned potential PET-OMat, first guess at the structure, which DFT may not use (6 atoms): 13 s on 4 vCPUs (AMD EPYC).", "Our DFT code, r²SCAN single point, 4 runs (6 atoms, spin-polarised): from 10 s (128 k-points) to 21 s (384 k-points, light settings) on 4 vCPUs (AMD EPYC), summing to 60 s.", "Our DFT code, r²SCAN relaxation, 4 runs (spin-polarised): from 16 s (6 atoms, 432 k-points, 11 steps) to 47 s (12 atoms, 192 k-points, 5 steps) on 16 vCPUs, summing to 1.7 min.", "Our DFT code, r²SCAN single point, 21 runs: from 5 s (6 atoms, 384 k-points, light settings) to 26 s (12 atoms, 192 k-points, spin-polarised, light settings) on 4 vCPUs (AMD EPYC), summing to 4.4 min.", "Our DFT code, r²SCAN single point (12 atoms, 512 k-points, spin-polarised): 18 s on 16 vCPUs (AMD EPYC).", "Our DFT code, r²SCAN single point with band energies (12 atoms, 512 k-points, bands at 147 k-points, spin-polarised): 23 s on 16 vCPUs (AMD EPYC).", "Our DFT code, r²SCAN single point with density of states (12 atoms, 98 k-points, 784-point k-mesh for the density of states, spin-polarised): 25 s on 16 vCPUs (Intel Xeon).", "Our DFT code, r²SCAN+SOC single point with density of states (12 atoms, 98 k-points, 784-point k-mesh for the density of states): 37 s on 16 vCPUs (AMD EPYC).", "Together these used 77 vCPU-minutes."]}}